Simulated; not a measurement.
{"formula": "Cr2TaS6", "space_group": "C2/m", "property": "magnetic moments under pressure", "method": {"name": "r²SCAN+rVV10, from cells of slightly less and more volume with the shape and atoms relaxed, at 0 K", "program": "dft", "known_error": "In our tests of r²SCAN on three strongly magnetic metals, the net moment's fall with pressure was within 12% of the measured one in two of them, but three times too small in YFe₂, and in 29 crystals whose d ln m/d ln V was 1 or more, another meta-GGA found no magnetic order in half, and typically differed by a factor of two in the rest."}, "notes": ["Its molecules, chains or layers are only weakly bound to one another, so the modulus, and any slope per GPa, is rough.", "The values leave out spin–orbit coupling.", "The remaining notes are on the crystal's structure and ground state.", "Without a U, r²SCAN+rVV10 can turn an insulating sulfide or selenide with moments into a metal, as r²SCAN did GaV₄S₈ in our tests, though most such metals had no gap in HSE06 either.", "r²SCAN+rVV10 can give a metal moments that are too large, or that the real one lacks, and can choose the wrong order."], "caution": "The crystal's structure or ground state is in some doubt; see the notes after the results.", "values": {"log_moment_slope_with_log_volume": 0.21, "hydrostatic_bulk_modulus_GPa": 32.3}, "structure": {"cell": {"a": 15.194, "b": 3.398, "c": 7.056, "beta": 109.12}, "sites": [["Cr", "4i", 0.3298, 0, 0.6565], ["Ta", "2a", 0, 0, 0], ["S", "4i", 0.1682, 0, 0.1008], ["S", "4i", 0.1689, 0, 0.5736], ["S", "4i", 0.4982, 0, 0.7496]], "relaxed_in": "r²SCAN+rVV10", "starting_structure": "a calculated one from the Alexandria database"}, "ground_state": {"method": "r²SCAN+rVV10", "program": "dft", "energy_above_hull_meV_per_atom": 64, "magnetic_order": "antiferromagnetic"}, "notes_on_the_results": {"notes": ["With 2% less and more volume (steps of 0.02 in ln V), and the shape and atoms relaxed, in the same magnetic order, the pressure changes by +0.72 and −0.58 GPa, which is a bulk modulus of 32.3 GPa. Each 1% of volume changes a by 0.46%, b by 0.14% and c by 0.57%, and the angles too.", "The integral of the spin density's size, which is 0.68 μB per atom, changes by −0.43% when squeezed and by +0.40% when stretched, so d ln m/d ln V is 0.21.", "The remaining notes are on the crystal's structure and ground state.", "Against the structure on which the magnetic orders were first compared, the lowest one's relaxation strains the crystal by up to 2.6% and shifts atoms by up to 0.10 Å."]}, "run_times": {"this_property": ["r²SCAN+rVV10 relaxation in a fixed cell, 9 runs (18 atoms, 300 k-points, spin-polarised): from 47 s (2 steps) to 1.8 min (5 steps) on 16 vCPUs (AMD EPYC), summing to 11 min."]}}